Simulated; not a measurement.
{"formula": "UIrSi3", "space_group": "I4mm", "property": "magnetic ground state among collinear orders", "method": {"name": "r²SCAN", "program": "dft", "known_error": "On compounds of Ce, Yb and the actinides in our tests, it told rightly whether a magnet has a net moment or is an antiferromagnet in 29 of 41, and gave moments to 30 of 43 that have no magnetic order."}, "notes": ["The moments are spins alone, and a site's is that within a sphere whose radius is about 0.4 of its atom's shortest bond.", "The values with spin–orbit coupling rest on a further run, with no atom moved and the spins started along c. All the others leave it out.", "A partly filled 5f shell has several states in r²SCAN, and a calculation can end in one that is up to 0.1 eV per atom above the lowest, with another gap and another ranking of the magnetic orders. In our tests, r²SCAN's volumes for metals with moments on uranium ran from 4% too small to 7% too large.", "The moments on uranium are the spins alone, without the orbital moment, which opposes the spin and is usually as large or larger. The real moments on uranium, and their order, may be quite different, and in many such metals they vanish.", "DFT can miss strong correlation in the 5f bands of uranium, so the real states at the Fermi level may be quite different.", "r²SCAN can give a metal moments that are too large, or that the real one lacks, and can choose the wrong order."], "caution": "Some of these results are doubtful; see the notes after them.", "values": {"magnetic_order": "antiferromagnetic", "kind_of_order_is_decided_in_this_method": true, "net_moment_μB_per_formula_unit": 0.0, "site_moments_μB": {"U": [2.37, -2.37]}, "with_spin_orbit": {"sizes_of_spin_moments_μB": {"U": 2.16}}, "without_it_on_the_same_k_points": {"sizes_of_spin_moments_μB": {"U": 2.36}}, "list_of_orders": [{"order": "the ground state's order (spins opposed in half of the U–U pairs at 4.17 Å and half at 5.73 Å)", "energy_meV_per_magnetic_atom": -6.2}, {"order": "parallel spins", "energy_meV_per_magnetic_atom": 0}, {"order": "spins opposed in none of the U–U pairs at 4.17 Å and all at 5.73 Å", "energy_meV_per_magnetic_atom": 11.6}, {"order": "spins opposed in half of the U–U pairs at 4.17 Å and 3/4 at 5.73 Å", "energy_meV_per_magnetic_atom": 18.7}, {"order": "spins opposed in all of the U–U pairs at 4.17 Å and half at 5.73 Å", "energy_meV_per_magnetic_atom": 33}]}, "measured": ["The measured magnetic order is antiferromagnetic, by magnetisation and heat capacity, on a single crystal, at low temperature (Shigetoh et al., Physical Review B, 2007).", "A real order can be non-collinear, or repeat over a longer distance than any of the few arrangements that are calculated.", "Measured: saturation moment per atom 0.132 μB (single crystal, in a saturating field, along c, 2 K, magnetisation)."], "structure": {"cell": {"a": 4.18, "c": 9.813}, "sites": [["U", "2a", 0, 0, 0], ["Ir", "2a", 0, 0, 0.3444], ["Si", "2a", 0, 0, 0.5837], ["Si", "4b", 0, 0.5, 0.2321]], "relaxed_in": "r²SCAN", "starting_structure": "a calculated one from the Materials Project"}, "ground_state": {"method": "r²SCAN", "program": "dft", "energy_above_hull_meV_per_atom": 0}, "notes_on_the_results": {"notes": ["By their coarse meshes of k-points, the list's energies can be several meV off.", "Spins are opposed in half of the U–U pairs at 4.18 Å and in half at 5.73 Å. The spins form alternating (101) layers, 3.8 Å apart.", "This is the lowest state found from six collinear starts. The list's distances and energies, per U, are from rougher runs with fewer k-points, on the structure relaxed from parallel spins. With the two compared states relaxed and with the full k-points, this state lies 5.6 meV per U below parallel spins. The list leaves out the state without moments, which lies at +985.", "In its magnetic order, a distortion strains the crystal by up to 0.3% and shifts atoms by up to 0.02 Å, which is averaged out in the structure that is given.", "Spin–orbit coupling takes the ground state's density of states at the Fermi level from 0.36 to 0.44 per eV per atom."]}}